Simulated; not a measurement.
{"formula": "Zr4TiAl3", "space_group": "Pmma", "property": "magnetic ground state among collinear orders", "method": {"name": "r²SCAN", "program": "dft", "known_error": "On metals with no moment on V to Ni or in an f shell in our tests, it told rightly whether a magnet has a net moment or is an antiferromagnet in 4 of 7, gave moments to 7 of 18 that have no magnetic order, and made weak magnets' moments several times too large. Its competing phases and elements may have used any of our builds. Put on one zero, their energies agreed within 0.13 meV per atom in nine of ten, but about one magnetic run in fifty ended in another state."}, "notes": ["The moments are spins alone, and a site's is that within a sphere whose radius is about 0.4 of its atom's shortest bond.", "A label such as Zr1 counts that element's sites, in the structure's order.", "r²SCAN can give a metal moments that are too large, or that the real one lacks, and can choose the wrong order."], "caution": "Some of these results are doubtful; see the notes after them.", "values": {"magnetic_order": "antiferromagnetic", "kind_of_order_is_decided_in_this_method": true, "net_moment_μB_per_formula_unit": 0.0, "site_moments_μB": {"Zr1": [0.15, -0.15], "Zr2": [0.06, -0.06], "Ti": [1.3, -1.3]}, "list_of_orders": [{"order": "the ground state's order (spins opposed in none of the Ti–Ti pairs at 4.92 Å, none at 5.09 Å and all at 6.28 Å)", "energy_meV_per_magnetic_atom": -33}, {"order": "spins opposed in none of the Ti–Ti pairs at 4.92 Å, all at 5.09 Å and all at 6.28 Å", "energy_meV_per_magnetic_atom": -16.7}, {"order": "parallel spins", "energy_meV_per_magnetic_atom": 0}, {"order": "spins opposed in half of the Ti–Ti pairs at 4.92 Å, none at 5.09 Å and all at 6.28 Å", "energy_meV_per_magnetic_atom": 2.2}, {"order": "spins opposed in all of the Ti–Ti pairs at 4.92 Å, none at 5.09 Å and all at 6.28 Å", "energy_meV_per_magnetic_atom": 16.7}]}, "structure": {"cell": {"a": 9.857, "b": 6.248, "c": 5.11}, "sites": [["Zr", "4g", 0, 0.2509, 0], ["Zr", "4k", 0.25, 0.2517, 0.379], ["Ti", "2c", 0, 0, 0.5], ["Al", "2d", 0, 0.5, 0.5], ["Al", "2e", 0.25, 0, 0.8634], ["Al", "2f", 0.25, 0.5, 0.8662]], "relaxed_in": "r²SCAN", "starting_structure": "a calculated one from the Alexandria database"}, "ground_state": {"method": "r²SCAN", "program": "dft", "energy_above_hull_meV_per_atom": 95}, "notes_on_the_results": {"notes": ["By their coarse meshes of k-points, the list's energies can be several meV off.", "Spins are parallel out to 5.11 Å, and opposed in all of the Ti–Ti pairs at 6.25 Å and in none at 7.10 Å. The spins form alternating (010) layers, 6.2 Å apart.", "This is the lowest state found from 13 collinear starts. The list's distances and energies, per Ti, are from rougher runs with fewer k-points, on the structure relaxed from parallel spins. With the two compared states relaxed and with the full k-points, this state lies 34 meV per Ti below parallel spins. The list leaves out further states, from +21 up."]}}